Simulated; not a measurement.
{"formula": "Ca6Ag5Ga", "space_group": "Cmmm", "property": "plasma frequency and Fermi velocity", "method": {"name": "r²SCAN", "program": "The DFT code and BoltzTraP2 26.3.1", "known_error": "In our tests on 28 metals, its plasma frequencies missed the measured ones by 13% in the median and were mostly too high, most of all in the magnets Fe and FeSn, at 1.7 and 2.6 times the measured."}, "notes": ["BoltzTraP2 interpolated the bands from 2169 irreducible k-points. The sums over the Fermi surface are at 300 K, without spin–orbit coupling. The plasma frequency is Drude's, unscreened. All electrons are taken to have one mean free path λ, which isn't calculated. Correlations that make electrons heavier are left out."], "structure": {"cell": {"a": 5.205, "b": 15.593, "c": 7.376}, "sites": [["Ca", "4k", 0, 0, 0.254], ["Ca", "8n", 0, 0.3348, 0.254], ["Ag", "2b", 0.5, 0, 0], ["Ag", "4i", 0, 0.1679, 0], ["Ag", "4j", 0, 0.1656, 0.5], ["Ga", "2c", 0.5, 0, 0.5]], "relaxed_in": "r²SCAN", "starting_structure": "a calculated one from the Alexandria database"}, "values": {"plasma_frequency_eV": 4.44, "rms_fermi_velocity_1e5_m_per_s": 5.41, "resistivity_times_mean_free_path_1e-16_ohm_m2": 14.9, "lowest_plasma_frequency_eV": 4.01, "highest_plasma_frequency_eV": 5.1, "resistivity_times_mean_free_path_along_best_axis_1e-16_ohm_m2": 12.2, "resistivity_times_mean_free_path_along_worst_axis_1e-16_ohm_m2": 17.1}, "ground_state": {"method": "r²SCAN", "program": "dft", "energy_above_hull_meV_per_atom": 33, "magnetic_order": "none"}, "notes_on_the_results": {"notes": ["The plasma frequency is 5.10 eV along c, 4.12 along a and 4.01 along b, with a root mean square of 4.44. On their own k-mesh, these sums have 0.64 states per eV and atom at the Fermi level.", "The resistivity times λ is 12.2 × 10⁻¹⁶ Ω m² along c, 16.3 along a and 17.1 along b, with a harmonic mean of 14.9."]}, "run_times": {"this_property": ["r²SCAN single point with band energies, 11 runs (12 atoms, 144 k-points): from 12 s (bands at 60 k-points) to 35 s (bands at 793 k-points) on 16 vCPUs (AMD EPYC), summing to 4.7 min.", "BoltzTraP2, band interpolation and Boltzmann transport, 5 runs (12 atoms, 8 bands): from 4 s (60 irreducible k-points) to 34 s (2,169 irreducible k-points) on 4 vCPUs (AMD EPYC), summing to 58 s.", "Together these used 79 vCPU-minutes."]}}